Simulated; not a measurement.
{"property": "how strain changes a hop's barrier", "host": "fcc Ag", "formula": "Ag", "defect": "Pd on a site of Ag paired with a vacancy of Ag", "symbol": "Pd_Ag–v_Ag", "method": "Plane-wave PAW DFT, in a supercell of 108 sites with 4×4×4 k-points, Methfessel–Paxton smearing of 0.2 eV and the defect's own symmetry, at 0 K and without vibrations, dispersion or spin–orbit coupling. The starts are the lowest form and the highest saddle of the lowest path for long-range travel that a search with elastic bands had found in r²SCAN, without strain and with an older build. That path keeps the vacancy within 4.2 Å of the guest. PBEsol relaxed the atoms to 0.005 eV/Å without strain, and to 0.01 at each strain of the series. The saddle, to twice those forces, came from a minimum-mode search on 2×2×2 k-points that tested its curvature and order once but not its ends, and was mostly followed by relaxations across that mode and our own Newton steps along it. r²SCAN and RPBE each moved the atoms again, without strain. Each method has its own lattice and elastic constants, and its cutoff's middle is 390 eV in PBEsol, 450 eV in r²SCAN and 390 eV in RPBE. Each relaxed cell was searched for lower electronic states of that symmetry. A strained one starts from the unstrained structure and magnetic order, so another form may come lower under strain. Dipoles come from the stress less the perfect supercell's, averaged over the defect's own symmetry.", "known_error": "This kind missed its check against measurements. The main methods missed five measured migration volumes, all small and four of them in metals, by 93% of their mean size on average, and one in its sign. PBEsol came within 15% on average of ten activation volumes of diffusion in Cu, Ag, Au and Al, but those are mostly the vacancy's formation. Five interstitials' anisotropies at rest in bcc metals came within 4% on average, though four were measured only as one range. No compound or saddle's anisotropy was checked. The k-mesh suits the barrier and the migration volume, in which its error mostly cancels, but is coarse for each state's own relaxation volume and dipole. ", "definitions": "Strain and stress are positive in tension. The conventional cell's a lies along x and its b in the plane of x and y, and tensors are listed as xx, yy, zz, yz, xz and xy. The elastic dipole is minus the formation energy's slope in the strain, with the atoms' chemical potentials fixed. The relaxation volume is that energy's slope in the pressure, where 1 Å³ is 6.24 meV/GPa. It's the crystal's change of volume at a fixed number of sites. An atom's listed neighbours are only its nearest, and may leave out bonds that are over about a tenth longer. So these volumes and the series leave out the new site that a vacancy's atom may take elsewhere, which its formation volume and enthalpy would include. The barrier is the saddle's energy over the lowest form's, which needn't lie beside it, and leaves out the defect's formation. The migration dipole is the saddle's less the mean over the lowest form's orientations, and a positive migration volume means that pressure raises the barrier. Under biaxial strain the crystal is a film on the named plane with a free face, and under uniaxial stress a bar along the named direction with free sides, both by linear elasticity. Slopes are for the printed orientation under each equivalent plane or direction. The series takes at each sign the one that lowers the energy most, as if the defect could turn, and does so for the form and the saddle separately, so it gives the easiest copy of this hop, which needn't be enough for long-range travel. The barrier's slopes hold only while a strain splits the lowest form's orientations by less than kT.", "notes": ["In this host even 6×6×6 k-points leave a solute's relaxation volume somewhat uncertain. ", "Another form lay within 0.15 eV of the lowest, and could fall below it under strain."], "host_crystal": {"space_group": "Fm-3m", "a_b_c_Å": {"PBEsol": [4.054, 4.054, 4.054], "r²SCAN": [4.105, 4.105, 4.105], "RPBE": [4.211, 4.211, 4.211]}, "volume_per_atom_Å3": {"PBEsol": 16.65, "r²SCAN": 17.29, "RPBE": 18.67}, "bulk_modulus_GPa": {"PBEsol": 119, "r²SCAN": 103, "RPBE": 74}, "elastic_constants_in_PBEsol_GPa": {"C11": 144, "C12": 106, "C44": 53}}, "lowest_form": {"structure_in_PBEsol": {"point_group_within_0.04_Å": "4mm", "in_words": "One Pd has 12 Ag at 2.84 to 2.85 Å, and lies on a site of Ag, which in the perfect crystal has 12 neighbours at a mean 2.87 Å. A site of Ag, which in the perfect crystal has 12 neighbours at a mean 2.87 Å, is empty, with 12 Ag at 2.82 to 2.83 Å from its middle.", "nearest_atoms_Å": ["Pd 2.02 0.00 0.00", "Ag -4.02 2.00 0.00", "Ag -4.02 0.00 2.00", "Ag -2.02 2.00 2.00", "Ag -4.02 -2.00 0.00", "Ag -2.02 -2.00 2.00", "Ag -4.02 0.00 -2.00", "Ag -2.02 2.00 -2.00", "Ag -2.02 -2.00 -2.00", "Ag -0.01 1.99 0.00", "Ag -0.01 0.00 1.99", "Ag 2.02 2.01 2.01", "Ag -0.01 -1.99 0.00", "Ag 2.02 -2.01 2.01", "Ag -0.01 0.00 -1.99", "Ag 2.02 2.01 -2.01", "Ag 2.02 -2.01 -2.01", "Ag 4.04 2.01 0.00", "Ag 4.04 0.00 2.01", "Ag 4.04 -2.01 0.00"]}, "Bader_charges_and_volumes_in_PBEsol": "Pd -0.21 e and 16.9 Å³", "elastic_dipole_eV": {"PBEsol": [-5.9, -5.8, -5.8, 0.0, 0.0, 0.0], "r²SCAN": [-5.6, -5.5, -5.5, 0.0, 0.0, 0.0], "RPBE": [-3.8, -3.7, -3.7, 0.0, 0.0, 0.0]}, "relaxation_volume_Å3": {"PBEsol": -7.9, "r²SCAN": -8.6, "RPBE": -8.2}}, "saddle": {"structure_in_PBEsol": {"point_group_within_0.04_Å": "mmm", "in_words": "One Pd lies between the sites, with 4 Ag at 2.64 Å. A site of Ag, which in the perfect crystal has 12 neighbours at a mean 2.87 Å, is empty, with 7 Ag at 2.71 to 2.83 Å and 4 Ag at 3.00 Å from its middle. A second has the same distances.", "nearest_atoms_Å": ["Pd 0.00 0.00 0.00", "Ag -1.03 -1.03 2.19", "Ag 1.03 1.03 2.19", "Ag -1.03 -1.03 -2.19", "Ag 1.03 1.03 -2.19", "Ag -2.90 -0.93 0.00", "Ag 0.93 2.90 0.00", "Ag 2.90 0.93 0.00", "Ag -0.93 -2.90 0.00", "Ag -2.99 2.99 0.00", "Ag 2.99 -2.99 0.00", "Ag -2.99 1.01 2.02", "Ag -1.01 2.99 2.02", "Ag 2.99 -1.01 2.02", "Ag 1.01 -2.99 2.02", "Ag -2.99 1.01 -2.02", "Ag -1.01 2.99 -2.02", "Ag 2.99 -1.01 -2.02", "Ag 1.01 -2.99 -2.02"]}, "Bader_charges_and_volumes_in_PBEsol": "Pd -0.17 e and 20.5 Å³", "elastic_dipole_eV": {"PBEsol": [-5.8, -5.8, 0.5, 0.0, 0.0, -0.2], "r²SCAN": [-5.2, -5.2, 0.4, 0.0, 0.0, 0.0], "RPBE": [-3.5, -3.5, 1.4, 0.0, 0.0, 0.0]}, "relaxation_volume_Å3": {"PBEsol": -5.0, "r²SCAN": -5.2, "RPBE": -4.1}}, "hop": {"largest_moves_between_its_ends": "Pd by (-2.1, 2.1, 0.0) Å", "barrier_eV": {"PBEsol": 1.13, "r²SCAN": 1.01, "RPBE": 0.9}, "migration_dipole_eV": {"PBEsol": [0.0, 0.0, 6.3, 0.0, 0.0, -0.2], "r²SCAN": [0.3, 0.3, 5.9, 0.0, 0.0, 0.0], "RPBE": [0.2, 0.2, 5.2, 0.0, 0.0, 0.0]}, "migration_volume_Å3": {"PBEsol": 2.9, "r²SCAN": 3.4, "RPBE": 4.1}, "slopes_of_the_barrier": {"meV_per_%_of_biaxial_strain": {"(1 1 1), (1 1 -1)": {"PBEsol": -26, "r²SCAN": -24, "RPBE": -21}, "(1 -1 -1), (1 -1 1)": {"PBEsol": -22, "r²SCAN": -24, "RPBE": -22}}, "meV_per_%_of_strain_under_uniaxial_stress": {"[1 0 0], [0 1 0]": {"PBEsol": 27, "r²SCAN": 24, "RPBE": 20}, "[0 0 1]": {"PBEsol": -63, "r²SCAN": -57, "RPBE": -50}}}, "classical_rates_with_an_assumed_prefactor_of_1e13_per_s": {"at_400_°C": {"log10_of_hops_per_s": {"PBEsol": 4.6, "r²SCAN": 5.5, "RPBE": 6.3}, "factor_at_1_GPa_of_pressure": {"PBEsol": 0.73, "r²SCAN": 0.69, "RPBE": 0.65}, "range_of_the_methods_in_decades": 1.7}}}, "agreement_of_the_methods": "Each of the defect's volumes and slopes has 3 methods. Of the 7 that aren't close to zero, they agree on every sign, and their range is a median 21% of the largest size.", "series_in_PBEsol": {"hydrostatic_pressure": {"volume_change_%": [-1.5, 0.0, 1.5], "pressure_GPa": [1.87, 0.0, -1.7], "lowest_form": {"mean_distance_from_Pd_to_its_12_nearest_Ag_Å": [2.829, 2.843, 2.856], "mean_distance_from_an_empty_site_of_Ag_to_its_neighbours_Å": [2.811, 2.827, 2.843]}, "saddle": {"mean_distance_from_Pd_to_its_4_nearest_Ag_Å": [2.623, 2.636, 2.648], "mean_distance_from_an_empty_site_of_Ag_to_its_neighbours_less_any_that_has_left_its_site_Å": [2.849, 2.865, 2.88]}, "barrier_eV": [1.161, 1.129, 1.097]}, "biaxial_strain_on_(1 1 1)_unless_another_is_named": {"strain_%": [-2.0, -1.0, 0.0, 1.0, 2.0], "stress_GPa": [-4.72, -2.18, 0.0, 1.84, 3.35], "volume_change_per_unit_strain": 1.12, "lowest_form": {"mean_distance_from_Pd_to_its_12_nearest_Ag_Å": [2.823, 2.833, 2.843, 2.853, 2.862], "mean_distance_from_an_empty_site_of_Ag_to_its_neighbours_Å": [2.801, 2.814, 2.827, 2.839, 2.854]}, "saddle": {"plane": ["(1 -1 -1)", "(1 -1 -1)", null, "(1 1 1)", "(1 1 1)"], "mean_distance_from_Pd_to_its_4_nearest_Ag_Å": [2.614, 2.625, 2.636, 2.643, 2.652], "mean_distance_from_an_empty_site_of_Ag_to_its_neighbours_less_any_that_has_left_its_site_Å": [2.839, 2.852, 2.865, 2.875, 2.886]}, "barrier_eV": [1.151, 1.145, 1.129, 1.101, 1.071]}, "uniaxial_stress_along_[1 0 0]_unless_another_is_named": {"strain_%": [-1.0, 0.0, 1.0], "stress_GPa": [-0.51, 0.0, 0.56], "volume_change_per_unit_strain": 0.15, "lowest_form": {"direction": ["[1 0 0]", null, "[0 1 0]"], "mean_distance_from_Pd_to_its_12_nearest_Ag_Å": [2.841, 2.843, 2.844], "mean_distance_from_an_empty_site_of_Ag_to_its_neighbours_Å": [2.825, 2.827, 2.828]}, "saddle": {"direction": ["[1 0 0]", null, "[0 0 1]"], "mean_distance_from_Pd_to_its_4_nearest_Ag_Å": [2.637, 2.636, 2.644], "mean_distance_from_an_empty_site_of_Ag_to_its_neighbours_less_any_that_has_left_its_site_Å": [2.863, 2.865, 2.866]}, "barrier_eV": [1.101, 1.129, 1.065]}}, "run_times": ["PBEsol relaxation and search for lower states of the perfect supercell, in the DFT code (108 atoms): 141 s on 16 vCPUs (AMD EPYC).", "PBEsol relaxation and search for lower states, in the DFT code (107 atoms): 703 s on 16 vCPUs (Intel Xeon).", "PBEsol relaxations and searches for lower states under strain of the perfect supercell, in the DFT code, 6 runs (108 atoms): 252 to 901 s each on 16 vCPUs (AMD EPYC).", "PBEsol relaxations and searches for lower states under strain, in the DFT code, 2 runs (107 atoms): 722 to 790 s each on 16 vCPUs (AMD EPYC 9755).", "PBEsol relaxations and searches for lower states under strain, in the DFT code, in which at least one calculation stopped for want of memory (107 atoms): 513 s on 16 vCPUs (Intel Xeon).", "PBEsol relaxations and searches for lower states under strain, in the DFT code (107 atoms): 1,592 s on 32 vCPUs (Intel Xeon).", "PBEsol saddle search, in the DFT code (107 atoms): 845 s on 16 vCPUs (Intel Xeon).", "PBEsol saddle search and search for lower states, in the DFT code (107 atoms): 395 s on 16 vCPUs (AMD EPYC 9755).", "PBEsol saddle searches and searches for lower states under strain, in the DFT code, 3 runs (107 atoms): 711 to 1,562 s each on 16 vCPUs (AMD EPYC, Intel Xeon, Intel Xeon 6975P-C).", "r²SCAN relaxation and search for lower states of the perfect supercell, in the DFT code (108 atoms): 236 s on 16 vCPUs (AMD EPYC).", "r²SCAN relaxation and search for lower states, in the DFT code (107 atoms): 960 s on 16 vCPUs (Intel Xeon).", "r²SCAN saddle search and search for lower states, in the DFT code (107 atoms): 888 s on 16 vCPUs (Intel Xeon).", "RPBE relaxation and search for lower states of the perfect supercell, in the DFT code (108 atoms): 69 s on 16 vCPUs (AMD EPYC).", "RPBE relaxation and search for lower states, in the DFT code (107 atoms): 462 s on 16 vCPUs (Intel Xeon).", "RPBE saddle search and search for lower states, in the DFT code (107 atoms): 503 s on 16 vCPUs (Intel Xeon)."]}